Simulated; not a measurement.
{"formula": "KCuFeSe2", "space_group": "I-4m2", "property": "refractive index and optical absorption", "method": {"name": "r²SCAN by independent particles, moved to HSE06's gap, without excitons, local fields, phonons or spin–orbit coupling", "program": "dft", "known_error": "We have no test on magnets, and in our tests on 54 other crystals with direct gaps over 1.2 eV, it missed the refractive index measured below the gap by 3% on average."}, "notes": ["HSE06 can open a false gap in a magnetic chalcogenide, pnictide or intermetallic compound of V, Cr, Fe, Co or Ni that is really a metal, or make a real gap far too wide: in one of our tests three times the measured one.", "The onsets share the error of HSE06's gap. In our tests on 44 magnetic insulators of 3d metals, HSE06 missed the measured gap, mostly an edge of absorption, by 0.7 eV on average, and was usually too wide.", "The remaining notes are on the crystal's structure and ground state.", "r²SCAN's large moments can open a gap in a chalcogenide or pnictide of Fe, Co or Ni that is really a metal, as FeSe is, though a real gap may also be over twice as wide.", "r²SCAN can choose the wrong magnetic order, or give one to a crystal that really has none."], "caution": "Some of these results are doubtful; see the notes after them.", "values": {"refractive_index_at_long_wavelengths": 2.37, "electronic_permittivity": 5.59, "refractive_index_at_589_nm": 2.58, "refractive_index_at_589_nm_by_polarisation": {"across c": 2.63, "along c": 2.45}, "birefringence_at_long_wavelengths": 0.157, "birefringence_at_589_nm": 0.206, "abbe_number": null, "onset_of_direct_absorption_at_1_per_μm_eV": 2.48, "onset_above_band_gap_eV": 0.3, "onset_of_direct_absorption_at_10_per_μm_eV": 2.55, "direct_absorption_at_589_nm_per_μm": 0, "efficiency_of_an_ideal_solar_cell_0.5_μm_thick_by_direct_absorption_percent": 11.2}, "structure": {"cell": {"a": 4.023, "c": 13.749}, "sites": [["K", "2a", 0, 0, 0], ["Cu", "2c", 0, 0.5, 0.25], ["Fe", "2d", 0, 0.5, 0.75], ["Se", "4e", 0, 0, 0.3556]], "relaxed_in": "r²SCAN", "starting_structure": "a calculated one from the Materials Project"}, "ground_state": {"method": "r²SCAN", "program": "dft", "energy_above_hull_meV_per_atom": 54, "magnetic_order": "antiferromagnetic", "kind_of_order_is_decided_in_this_method": false}, "notes_on_the_results": {"notes": ["Every transition is moved up by 1.85 eV, which makes the least direct gap 2.46 eV, as in HSE06. The band gap in HSE06 is 2.18 eV, and without phonons nothing is absorbed between the two.", "The transition across r²SCAN's least direct gap is forbidden or nearly so: its Kane energy 2|p|²/m is under 0.01 eV. No transition at that point up to 3.0 eV higher has a mean Kane energy of 1 eV. But absorption is strong just above that gap, so the transition across the least direct gap doesn't describe the edge.", "The polarisations' onsets lie close together: their spread, from where one reaches 1 per μm to where all do, is 0.04 eV.", "Up to 9 eV, the mean ε₂, smoothed by 0.1 eV, has peaks of 2.1 at 2.6 eV, 4.3 at 3.9 eV and 6.3 at 8.2 eV.", "The mean index rises by 0.5831 from 656 to 486 nm, for an Abbe number of 2.7, which doesn't count, since the crystal absorbs at or near those wavelengths.", "Sunlight (AM1.5G) offers 11.0 mA/cm² above the band gap of 2.18 eV, of which a film 500 nm thick on a mirror, with no reflection at its front, absorbs 6.5 by direct transitions. With only the radiative loss of a perfect absorber with that gap, a film's efficiency would be 11.2%. That is as uncertain as the absorption near the edge.", "The shift exceeds the gap that it corrects, so the strength of the absorption near the edge is uncertain. Where that absorption is strong, the index is uncertain too, even at long wavelengths. In a magnet one shift for all transitions is crude, and those within an ion's own shell, which colour many such crystals, are missing. Its magnetic order, with its orbitals, has less symmetry than the given structure, and so adds to any difference between polarisations. Domains, or warmth, would average that part out.", "The order of its spins splits polarisations that the given structure makes alike, so the spread of the onsets is unsure, and the birefringence may owe something to that order.", "The remaining notes are on the crystal's structure and ground state.", "The magnetic order is undecided, since the states that were compared may fill their orbitals differently.", "In its magnetic order, a distortion strains the crystal by up to 0.7%, which is averaged out in the structure that is given."]}, "run_times": {"this_property": ["HSE06 single point with band energies (10 atoms, 36 k-points, bands at 6 k-points, spin-polarised): 75 s on 16 vCPUs (Intel Xeon).", "r²SCAN single point with independent-particle optics (10 atoms, 200 k-points, 100-point k-mesh for the optics, 129 bands, k·p interpolation between the k-points, spin-polarised): 4.0 min on 4 vCPUs (Intel Xeon).", "r²SCAN single point with independent-particle optics (10 atoms, 200 k-points, 1 k-point for the optics, 25 empty bands, spin-polarised): 4.3 min on 16 vCPUs (Intel Xeon).", "Together these used 1.7 vCPU-hours."]}}